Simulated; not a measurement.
{"material": "amorphous Hf₀.₈Sc₀.₂O₁.₉ on GaN", "family": "amorphous insulators on GaN and silicon carbide", "design": {"channel": "GaN", "host": "Hf", "guest": "Sc", "share": 0.2, "nitrogen": 0}, "what": "one periodic stack of amorphous Hf₀.₈Sc₀.₂O₁.₉ and GaN(0001), with two interfaces", "formula": "Ga120Hf32Sc8H18N120O85", "method": "Quenched from the melt with the learned potential PET-MAD, and partly relaxed in r²SCAN with the channel's inner planes held. The barriers use this stack's line-up, HSE06 edges for the channel, and dielectric-dependent PBE0 edges for the vibrating glass. The channel is two mirrored halves, whose backs are capped with hydrogen and face each other across a gap.", "check_against_measurements": {"summary": "Barriers for holes were compared with 18 photoemission values from three groups, mostly of simple oxides on GaN. A change of insulator within one group's values was 0.63 eV off, against 1.03 eV for predicting no change, but among the metal oxides alone it was hardly better than predicting no change. Barriers for electrons failed the same check (1.6 eV off, no better than no change), and oxynitrides, the interface's own dipole and the other properties are unchecked.", "properties": {"barrier for holes": {"bar": "missed, with an error in a change of 0.63 eV, where 0.5 was allowed and predicting no change gives 1.03", "least_change_taken_as_resolved": "0.65 eV"}}, "failed": {"barrier for electrons": "an error in a change of 1.63 eV, against a bar of 0.50 and 1.60 for predicting no change"}}, "known_limit": "Against 12 measured cases on GaN and SiC, ten of this method's conduction edges were within about 0.8 eV, as often high as low. MgO's was about 3 eV too low, and that of an oxide of Al and Ti 1.5 eV too high. So a change in the barrier for electrons between insulators was no better than predicting none.", "caveats": ["By our own rule, a cell is partly crystallised if its cations' strongest Bragg peak is over half a perfect crystal's. Glassy ones have 0.15 to 0.4 of it, and some lie between.", "The hybrid's gaps of these glasses can miss those of real films by about 2 eV either way. Silica's is 9.9 eV against a measured 8.9 (Afanas'ev and Stesmans, 2000), and MgO's barriers on GaN are 2.3 eV for holes and 0.1 for electrons, against a measured 1.2 and 2.8 (Supardan and colleagues, 2019)."], "against_photoemission": "This very pair wasn't compared. In the check's HfO₂ on GaN, the barrier for holes is 0.31 eV above the median of 2 series of measurements (whose values span 1.3 eV). This design may miss by another amount.", "quench_ps": 13.8, "partly_crystallised": false, "strongest_bragg_peak_of_the_cations": 0.349, "barriers_ev": {"electrons": 2.477, "holes": 0.599}, "r2scan_gap_at_one_k_point_ev": 2.205, "largest_force_left_ev_angstrom": 0.031, "structure_from_learned_potential": {"lattice_angstrom": [[9.567, 5.524, 0.0], [-9.567, 5.524, 0.0], [0.0, 0.0, 46.952]], "sites_fractional": [["Ga", 0.9981, 0.5005, 0.5915], ["Ga", 0.1661, 0.8386, 0.5983], ["Ga", 0.9997, 0.0004, 0.5987], ["Ga", 0.1689, 0.3355, 0.5964], ["Ga", 0.3351, 0.6653, 0.5994], ["Ga", 0.3343, 0.1719, 0.5969], ["Ga", 0.5001, 0.5025, 0.5965], ["Ga", 0.6657, 0.8347, 0.5973], ["Ga", 0.4968, 0.0021, 0.5952], ["Ga", 0.6688, 0.3304, 0.5992], ["Ga", 0.8308, 0.6703, 0.5979], ["Ga", 0.8313, 0.164, 0.5982], ["N", 0.1677, 0.6691, 0.5857], ["N", 0.3298, 0.0017, 0.5829], ["N", 0.1648, 0.1673, 0.5836], ["N", 0.3327, 0.5017, 0.5832], ["N", 0.4975, 0.8329, 0.5839], ["N", 0.5059, 0.3374, 0.5843], ["N", 0.6662, 0.6689, 0.5833], ["N", 0.8332, 0.9994, 0.584], ["N", 0.6672, 0.165, 0.5833], ["N", 0.8323, 0.5034, 0.5844], ["N", 0.9986, 0.8337, 0.5841], ["N", 0.9989, 0.3337, 0.584], ["Ga", 0.1689, 0.669, 0.5423], ["Ga", 0.3328, 0.0004, 0.5419], ["Ga", 0.1661, 0.1659, 0.5423], ["Ga", 0.3335, 0.5006, 0.542], ["Ga", 0.5, 0.833, 0.5424], ["Ga", 0.5011, 0.3337, 0.5426], ["Ga", 0.6666, 0.6673, 0.5421], ["Ga", 0.8335, 0.9996, 0.5426], ["Ga", 0.667, 0.1666, 0.5421], ["Ga", 0.8313, 0.5004, 0.5419], ["Ga", 0.9998, 0.8337, 0.5426], ["Ga", 0.9997, 0.3317, 0.5417], ["N", 0.0, 0.5, 0.5286], ["N", 0.1667, 0.8333, 0.5286], ["N", 0.0, 0.0, 0.5286], ["N", 0.1667, 0.3333, 0.5286], ["N", 0.3333, 0.6667, 0.5286], ["N", 0.3333, 0.1667, 0.5286], ["N", 0.5, 0.5, 0.5286], ["N", 0.6667, 0.8333, 0.5286], ["N", 0.5, 0.0, 0.5286], ["N", 0.6667, 0.3333, 0.5286], ["N", 0.8333, 0.6667, 0.5286], ["N", 0.8333, 0.1667, 0.5286], ["Ga", 0.0, 0.5, 0.487], ["Ga", 0.1667, 0.8333, 0.487], ["Ga", 0.0, 0.0, 0.487], ["Ga", 0.1667, 0.3333, 0.487], ["Ga", 0.3333, 0.6667, 0.487], ["Ga", 0.3333, 0.1667, 0.487], ["Ga", 0.5, 0.5, 0.487], ["Ga", 0.6667, 0.8333, 0.487], ["Ga", 0.5, 0.0, 0.487], ["Ga", 0.6667, 0.3333, 0.487], ["Ga", 0.8333, 0.6667, 0.487], ["Ga", 0.8333, 0.1667, 0.487], ["N", 0.1667, 0.6667, 0.4733], ["N", 0.3333, 1.0, 0.4733], ["N", 0.1667, 0.1667, 0.4733], ["N", 0.3333, 0.5, 0.4733], ["N", 0.5, 0.8333, 0.4733], ["N", 0.5, 0.3333, 0.4733], ["N", 0.6667, 0.6667, 0.4733], ["N", 0.8333, 1.0, 0.4733], ["N", 0.6667, 0.1667, 0.4733], ["N", 0.8333, 0.5, 0.4733], ["N", 0.0, 0.8333, 0.4733], ["N", 1.0, 0.3333, 0.4733], ["Ga", 0.1667, 0.6667, 0.4316], ["Ga", 0.3333, 1.0, 0.4316], ["Ga", 0.1667, 0.1667, 0.4316], ["Ga", 0.3333, 0.5, 0.4316], ["Ga", 0.5, 0.8333, 0.4316], ["Ga", 0.5, 0.3333, 0.4316], ["Ga", 0.6667, 0.6667, 0.4316], ["Ga", 0.8333, 1.0, 0.4316], ["Ga", 0.6667, 0.1667, 0.4316], ["Ga", 0.8333, 0.5, 0.4316], ["Ga", 0.0, 0.8333, 0.4316], ["Ga", 1.0, 0.3333, 0.4316], ["N", 0.0, 0.5, 0.418], ["N", 0.1667, 0.8333, 0.418], ["N", 0.0, 0.0, 0.418], ["N", 0.1667, 0.3333, 0.418], ["N", 0.3333, 0.6667, 0.418], ["N", 0.3333, 0.1667, 0.418], ["N", 0.5, 0.5, 0.418], ["N", 0.6667, 0.8333, 0.418], ["N", 0.5, 0.0, 0.418], ["N", 0.6667, 0.3333, 0.418], ["N", 0.8333, 0.6667, 0.418], ["N", 0.8333, 0.1667, 0.418], ["Ga", 0.0, 0.5, 0.3763], ["Ga", 0.1667, 0.8333, 0.3763], ["Ga", 0.0, 0.0, 0.3763], ["Ga", 0.1667, 0.3333, 0.3763], ["Ga", 0.3333, 0.6667, 0.3763], ["Ga", 0.3333, 0.1667, 0.3763], ["Ga", 0.5, 0.5, 0.3763], ["Ga", 0.6667, 0.8333, 0.3763], ["Ga", 0.5, 0.0, 0.3763], ["Ga", 0.6667, 0.3333, 0.3763], ["Ga", 0.8333, 0.6667, 0.3763], ["Ga", 0.8333, 0.1667, 0.3763], ["N", 0.1667, 0.6667, 0.3627], ["N", 0.3333, 1.0, 0.3627], ["N", 0.1667, 0.1667, 0.3627], ["N", 0.3333, 0.5, 0.3627], ["N", 0.5, 0.8333, 0.3627], ["N", 0.5, 0.3333, 0.3627], ["N", 0.6667, 0.6667, 0.3627], ["N", 0.8333, 1.0, 0.3627], ["N", 0.6667, 0.1667, 0.3627], ["N", 0.8333, 0.5, 0.3627], ["N", 0.0, 0.8333, 0.3627], ["N", 1.0, 0.3333, 0.3627], ["H", 0.3333, 1.0, 0.341], ["H", 0.1667, 0.1667, 0.341], ["H", 0.3333, 0.5, 0.341], ["H", 0.5, 0.8333, 0.341], ["H", 0.6667, 0.6667, 0.341], ["H", 0.6667, 0.1667, 0.341], ["H", 0.8333, 0.5, 0.341], ["H", 0.0, 0.8333, 0.341], ["H", 1.0, 0.3333, 0.341], ["Ga", 0.9995, 0.5023, 0.9999], ["Ga", 0.1697, 0.8316, 0.0014], ["Ga", 0.0014, 0.9986, 0.0083], ["Ga", 0.1659, 0.3318, 0.9997], ["Ga", 0.3335, 0.6626, 0.0021], ["Ga", 0.3379, 0.1634, 0.999], ["Ga", 0.4961, 0.4935, 0.0002], ["Ga", 0.661, 0.8266, 0.0], ["Ga", 0.5024, 0.9999, 0.0008], ["Ga", 0.6644, 0.3299, 0.9989], ["Ga", 0.8309, 0.6651, 0.0002], ["Ga", 0.8361, 0.1719, 0.9989], ["N", 0.167, 0.6648, 0.0145], ["N", 0.3342, 0.9985, 0.0141], ["N", 0.1704, 0.1654, 0.0138], ["N", 0.3309, 0.4952, 0.0145], ["N", 0.5001, 0.8328, 0.0145], ["N", 0.4998, 0.3298, 0.0138], ["N", 0.6638, 0.6617, 0.0139], ["N", 0.8324, 0.9994, 0.0124], ["N", 0.6687, 0.1657, 0.0136], ["N", 0.8293, 0.4981, 0.0135], ["N", 0.0015, 0.831, 0.0145], ["N", 0.0023, 0.3359, 0.0136], ["Ga", 0.1666, 0.6658, 0.0557], ["Ga", 0.3337, 0.0004, 0.0554], ["Ga", 0.1698, 0.169, 0.056], ["Ga", 0.3333, 0.4995, 0.0556], ["Ga", 0.4999, 0.8336, 0.0557], ["Ga", 0.5007, 0.3331, 0.0551], ["Ga", 0.666, 0.6654, 0.0552], ["Ga", 0.8309, 0.0002, 0.0557], ["Ga", 0.667, 0.1671, 0.0551], ["Ga", 0.8324, 0.4991, 0.055], ["Ga", 0.0002, 0.8308, 0.0565], ["Ga", 0.0006, 0.3342, 0.055], ["N", 0.0, 0.5, 0.0689], ["N", 0.1667, 0.8333, 0.0689], ["N", 0.0, 0.0, 0.0689], ["N", 0.1667, 0.3333, 0.0689], ["N", 0.3333, 0.6667, 0.0689], ["N", 0.3333, 0.1667, 0.0689], ["N", 0.5, 0.5, 0.0689], ["N", 0.6667, 0.8333, 0.0689], ["N", 0.5, 0.0, 0.0689], ["N", 0.6667, 0.3333, 0.0689], ["N", 0.8333, 0.6667, 0.0689], ["N", 0.8333, 0.1667, 0.0689], ["Ga", 0.0, 0.5, 0.1106], ["Ga", 0.1667, 0.8333, 0.1106], ["Ga", 0.0, 0.0, 0.1106], ["Ga", 0.1667, 0.3333, 0.1106], ["Ga", 0.3333, 0.6667, 0.1106], ["Ga", 0.3333, 0.1667, 0.1106], ["Ga", 0.5, 0.5, 0.1106], ["Ga", 0.6667, 0.8333, 0.1106], ["Ga", 0.5, 0.0, 0.1106], ["Ga", 0.6667, 0.3333, 0.1106], ["Ga", 0.8333, 0.6667, 0.1106], ["Ga", 0.8333, 0.1667, 0.1106], ["N", 0.1667, 0.6667, 0.1243], ["N", 0.3333, 1.0, 0.1243], ["N", 0.1667, 0.1667, 0.1243], ["N", 0.3333, 0.5, 0.1243], ["N", 0.5, 0.8333, 0.1243], ["N", 0.5, 0.3333, 0.1243], ["N", 0.6667, 0.6667, 0.1243], ["N", 0.8333, 1.0, 0.1243], ["N", 0.6667, 0.1667, 0.1243], ["N", 0.8333, 0.5, 0.1243], ["N", 0.0, 0.8333, 0.1243], ["N", 1.0, 0.3333, 0.1243], ["Ga", 0.1667, 0.6667, 0.1659], ["Ga", 0.3333, 1.0, 0.1659], ["Ga", 0.1667, 0.1667, 0.1659], ["Ga", 0.3333, 0.5, 0.1659], ["Ga", 0.5, 0.8333, 0.1659], ["Ga", 0.5, 0.3333, 0.1659], ["Ga", 0.6667, 0.6667, 0.1659], ["Ga", 0.8333, 1.0, 0.1659], ["Ga", 0.6667, 0.1667, 0.1659], ["Ga", 0.8333, 0.5, 0.1659], ["Ga", 0.0, 0.8333, 0.1659], ["Ga", 1.0, 0.3333, 0.1659], ["N", 0.0, 0.5, 0.1796], ["N", 0.1667, 0.8333, 0.1796], ["N", 0.0, 0.0, 0.1796], ["N", 0.1667, 0.3333, 0.1796], ["N", 0.3333, 0.6667, 0.1796], ["N", 0.3333, 0.1667, 0.1796], ["N", 0.5, 0.5, 0.1796], ["N", 0.6667, 0.8333, 0.1796], ["N", 0.5, 0.0, 0.1796], ["N", 0.6667, 0.3333, 0.1796], ["N", 0.8333, 0.6667, 0.1796], ["N", 0.8333, 0.1667, 0.1796], ["Ga", 0.0, 0.5, 0.2213], ["Ga", 0.1667, 0.8333, 0.2213], ["Ga", 0.0, 0.0, 0.2213], ["Ga", 0.1667, 0.3333, 0.2213], ["Ga", 0.3333, 0.6667, 0.2213], ["Ga", 0.3333, 0.1667, 0.2213], ["Ga", 0.5, 0.5, 0.2213], ["Ga", 0.6667, 0.8333, 0.2213], ["Ga", 0.5, 0.0, 0.2213], ["Ga", 0.6667, 0.3333, 0.2213], ["Ga", 0.8333, 0.6667, 0.2213], ["Ga", 0.8333, 0.1667, 0.2213], ["N", 0.1667, 0.6667, 0.2349], ["N", 0.3333, 1.0, 0.2349], ["N", 0.1667, 0.1667, 0.2349], ["N", 0.3333, 0.5, 0.2349], ["N", 0.5, 0.8333, 0.2349], ["N", 0.5, 0.3333, 0.2349], ["N", 0.6667, 0.6667, 0.2349], ["N", 0.8333, 1.0, 0.2349], ["N", 0.6667, 0.1667, 0.2349], ["N", 0.8333, 0.5, 0.2349], ["N", 0.0, 0.8333, 0.2349], ["N", 1.0, 0.3333, 0.2349], ["H", 0.3333, 1.0, 0.2566], ["H", 0.1667, 0.1667, 0.2566], ["H", 0.3333, 0.5, 0.2566], ["H", 0.5, 0.8333, 0.2566], ["H", 0.6667, 0.6667, 0.2566], ["H", 0.6667, 0.1667, 0.2566], ["H", 0.8333, 0.5, 0.2566], ["H", 0.0, 0.8333, 0.2566], ["H", 1.0, 0.3333, 0.2566], ["O", 0.9273, 0.4224, 0.8009], ["O", 0.6509, 0.0536, 0.6841], ["O", 0.1415, 0.1614, 0.9119], ["O", 0.8635, 0.0114, 0.9155], ["O", 0.1938, 0.7491, 0.7981], ["Sc", 0.7668, 0.9519, 0.7063], ["O", 0.7033, 0.1857, 0.8379], ["Hf", 0.3226, 0.8139, 0.8784], ["O", 0.9439, 0.1279, 0.6982], ["O", 0.1769, 0.8191, 0.9619], ["O", 0.2162, 0.277, 0.6884], ["O", 0.4445, 0.7827, 0.8516], ["Hf", 0.3165, 0.3, 0.9354], ["Hf", 0.5099, 0.1569, 0.9309], ["O", 0.3752, 0.9782, 0.8508], ["O", 0.9868, 0.3598, 0.6784], ["O", 0.2147, 0.4602, 0.8045], ["Hf", 0.5504, 0.9879, 0.834], ["O", 0.8684, 0.3994, 0.8616], ["O", 0.8172, 0.1148, 0.773], ["O", 0.3557, 0.1659, 0.9598], ["O", 0.1027, 0.1922, 0.799], ["Hf", 0.6585, 0.6768, 0.6622], ["O", 0.7188, 0.3189, 0.635], ["O", 0.4028, 0.2958, 0.7378], ["O", 0.095, 0.9685, 0.745], ["O", 0.5919, 0.9185, 0.7322], ["O", 0.8111, 0.8483, 0.8642], ["O", 0.8898, 0.5313, 0.9116], ["O", 0.442, 0.7647, 0.9082], ["Hf", 0.2256, 0.1248, 0.7191], ["Hf", 0.8034, 0.1938, 0.8755], ["Hf", 0.1137, 0.5586, 0.8168], ["O", 0.5302, 0.4928, 0.6864], ["Hf", 0.2561, 0.3551, 0.7739], ["O", 0.1809, 0.3434, 0.6356], ["O", 0.7435, 0.3719, 0.6924], ["Hf", 0.4593, 0.2051, 0.7733], ["O", 0.3737, 0.4641, 0.9091], ["O", 0.6119, 0.1975, 0.7425], ["Sc", 0.0321, 0.5183, 0.885], ["O", 0.6668, 0.9861, 0.8685], ["Hf", 0.783, 0.2495, 0.6664], ["O", 0.6857, 0.2022, 0.9089], ["Hf", 0.1807, 0.8482, 0.7602], ["O", 0.9717, 0.6706, 0.6866], ["Hf", 0.4583, 0.4048, 0.8731], ["O", 0.5499, 0.9331, 0.7955], ["O", 0.1617, 0.8589, 0.6375], ["Sc", 0.9792, 0.02, 0.7709], ["Hf", 0.2004, 0.9009, 0.8251], ["O", 0.445, 0.1621, 0.6925], ["Hf", 0.9931, 0.8275, 0.664], ["O", 0.4008, 0.3275, 0.7916], ["Hf", 0.904, 0.5387, 0.7185], ["O", 0.4544, 0.2768, 0.9087], ["O", 0.1271, 0.4614, 0.8535], ["Hf", 0.0908, 0.3484, 0.7134], ["O", 0.5144, 0.6793, 0.7586], ["O", 0.2793, 0.2827, 0.8548], ["O", 0.8616, 0.2079, 0.9607], ["O", 0.6555, 0.3057, 0.9597], ["Hf", 0.4873, 0.8449, 0.6582], ["O", 0.5386, 0.5943, 0.8573], ["O", 0.0702, 0.9324, 0.8517], ["O", 0.6466, 0.8261, 0.6372], ["Hf", 0.88, 0.803, 0.8273], ["Hf", 0.3325, 0.031, 0.6591], ["O", 0.1719, 0.7005, 0.9109], ["Hf", 0.1288, 0.2902, 0.8371], ["O", 0.3455, 0.6676, 0.9628], ["O", 0.2412, 0.4868, 0.7448], ["O", 0.6487, 0.6977, 0.9113], ["O", 0.0295, 0.6735, 0.747], ["O", 0.1614, 0.9916, 0.6849], ["Hf", 0.5748, 0.3682, 0.7099], ["O", 0.4999, 0.5278, 0.6353], ["O", 0.1467, 0.7089, 0.8524], ["Sc", 0.7995, 0.8249, 0.9356], ["O", 0.9674, 0.1552, 0.8621], ["Hf", 0.0013, 0.6956, 0.9357], ["O", 0.98, 0.5255, 0.962], ["O", 0.3472, 0.6658, 0.6389], ["O", 0.0441, 0.88, 0.7974], ["O", 0.6464, 0.7998, 0.9618], ["Sc", 0.8345, 0.3591, 0.9373], ["Hf", 0.4858, 0.0111, 0.7186], ["Sc", 0.9957, 0.2018, 0.9327], ["O", 0.1586, 0.2952, 0.9612], ["O", 0.9394, 0.3781, 0.7358], ["O", 0.3475, 0.1808, 0.6353], ["O", 0.8235, 0.8245, 0.6841], ["Hf", 0.3938, 0.6758, 0.7277], ["O", 0.6488, 0.2936, 0.7928], ["Hf", 0.0006, 0.9996, 0.8861], ["O", 0.3264, 0.8063, 0.7393], ["Sc", 0.4792, 0.6297, 0.9369], ["O", 0.3806, 0.9701, 0.9097], ["O", 0.4724, 0.9922, 0.6343], ["Sc", 0.0252, 0.1712, 0.6584], ["Hf", 0.6575, 0.8748, 0.7705], ["O", 0.8599, 0.1625, 0.6366], ["O", 0.8206, 0.6874, 0.6373], ["O", 0.34, 0.0405, 0.7407], ["Hf", 0.6041, 0.7735, 0.8759], ["O", 0.4596, 0.469, 0.9618], ["O", 0.7969, 0.8756, 0.8], ["Hf", 0.7997, 0.2752, 0.7681], ["O", 0.5823, 0.3566, 0.8531], ["O", 0.4863, 0.9956, 0.9613], ["Hf", 0.7426, 0.3991, 0.8301], ["O", 0.9813, 0.8459, 0.9136], ["O", 0.8601, 0.7111, 0.962], ["Hf", 0.3413, 0.8213, 0.9411], ["O", 0.7258, 0.5013, 0.7355], ["O", 0.5395, 0.7424, 0.6889], ["O", 0.8205, 0.913, 0.7436], ["O", 0.3703, 0.8876, 0.6848], ["O", 0.1235, 0.2141, 0.743], ["O", 0.0031, 0.0008, 0.638], ["O", 0.9671, 0.3305, 0.9073], ["Hf", 0.3325, 0.4558, 0.6639], ["O", 0.8286, 0.6081, 0.8265], ["O", 0.3319, 0.0319, 0.7957], ["O", 0.2661, 0.5354, 0.6938]]}, "structure_after_r2scan": {"lattice_angstrom": [[9.567, 5.524, 0.0], [-9.567, 5.524, 0.0], [0.0, 0.0, 46.952]], "sites_fractional": [["Ga", 0.9979, 0.5006, 0.5927], ["Ga", 0.168, 0.8389, 0.5983], ["Ga", 0.0006, 0.0004, 0.5967], ["Ga", 0.1712, 0.3376, 0.5969], ["Ga", 0.3374, 0.666, 0.6], ["Ga", 0.3371, 0.1727, 0.5973], ["Ga", 0.5036, 0.5039, 0.5969], ["Ga", 0.6675, 0.8357, 0.5974], ["Ga", 0.4977, 0.002, 0.5951], ["Ga", 0.6768, 0.3315, 0.5996], ["Ga", 0.8319, 0.6714, 0.5974], ["Ga", 0.8378, 0.1695, 0.5991], ["N", 0.1693, 0.6691, 0.586], ["N", 0.3311, 0.0028, 0.5828], ["N", 0.1683, 0.1698, 0.5836], ["N", 0.3359, 0.5027, 0.5835], ["N", 0.4987, 0.8331, 0.5839], ["N", 0.5103, 0.338, 0.585], ["N", 0.6678, 0.6705, 0.5831], ["N", 0.834, 0.0015, 0.5839], ["N", 0.6697, 0.1641, 0.5835], ["N", 0.8341, 0.5055, 0.5839], ["N", 0.0008, 0.8333, 0.5835], ["N", 0.003, 0.337, 0.5837], ["Ga", 0.1689, 0.6686, 0.5427], ["Ga", 0.3327, 0.0005, 0.542], ["Ga", 0.167, 0.1668, 0.5424], ["Ga", 0.3338, 0.5008, 0.5424], ["Ga", 0.5, 0.8329, 0.5426], ["Ga", 0.5019, 0.334, 0.5431], ["Ga", 0.6668, 0.6675, 0.5421], ["Ga", 0.833, 0.0, 0.5426], ["Ga", 0.6675, 0.1664, 0.5424], ["Ga", 0.8318, 0.5007, 0.542], ["Ga", 0.0001, 0.8333, 0.5424], ["Ga", 0.0002, 0.3323, 0.5419], ["N", 0.0, 0.5, 0.5286], ["N", 0.1667, 0.8333, 0.5286], ["N", 0.0, 0.0, 0.5286], ["N", 0.1667, 0.3333, 0.5286], ["N", 0.3333, 0.6667, 0.5286], ["N", 0.3333, 0.1667, 0.5286], ["N", 0.5, 0.5, 0.5286], ["N", 0.6667, 0.8333, 0.5286], ["N", 0.5, 0.0, 0.5286], ["N", 0.6667, 0.3333, 0.5286], ["N", 0.8333, 0.6667, 0.5286], ["N", 0.8333, 0.1667, 0.5286], ["Ga", 0.0, 0.5, 0.487], ["Ga", 0.1667, 0.8333, 0.487], ["Ga", 0.0, 0.0, 0.487], ["Ga", 0.1667, 0.3333, 0.487], ["Ga", 0.3333, 0.6667, 0.487], ["Ga", 0.3333, 0.1667, 0.487], ["Ga", 0.5, 0.5, 0.487], ["Ga", 0.6667, 0.8333, 0.487], ["Ga", 0.5, 0.0, 0.487], ["Ga", 0.6667, 0.3333, 0.487], ["Ga", 0.8333, 0.6667, 0.487], ["Ga", 0.8333, 0.1667, 0.487], ["N", 0.1667, 0.6667, 0.4733], ["N", 0.3333, 1.0, 0.4733], ["N", 0.1667, 0.1667, 0.4733], ["N", 0.3333, 0.5, 0.4733], ["N", 0.5, 0.8333, 0.4733], ["N", 0.5, 0.3333, 0.4733], ["N", 0.6667, 0.6667, 0.4733], ["N", 0.8333, 1.0, 0.4733], ["N", 0.6667, 0.1667, 0.4733], ["N", 0.8333, 0.5, 0.4733], ["N", 0.0, 0.8333, 0.4733], ["N", 1.0, 0.3333, 0.4733], ["Ga", 0.1667, 0.6667, 0.4316], ["Ga", 0.3333, 1.0, 0.4316], ["Ga", 0.1667, 0.1667, 0.4316], ["Ga", 0.3333, 0.5, 0.4316], ["Ga", 0.5, 0.8333, 0.4316], ["Ga", 0.5, 0.3333, 0.4316], ["Ga", 0.6667, 0.6667, 0.4316], ["Ga", 0.8333, 1.0, 0.4316], ["Ga", 0.6667, 0.1667, 0.4316], ["Ga", 0.8333, 0.5, 0.4316], ["Ga", 0.0, 0.8333, 0.4316], ["Ga", 1.0, 0.3333, 0.4316], ["N", 0.0, 0.5, 0.418], ["N", 0.1667, 0.8333, 0.418], ["N", 0.0, 0.0, 0.418], ["N", 0.1667, 0.3333, 0.418], ["N", 0.3333, 0.6667, 0.418], ["N", 0.3333, 0.1667, 0.418], ["N", 0.5, 0.5, 0.418], ["N", 0.6667, 0.8333, 0.418], ["N", 0.5, 0.0, 0.418], ["N", 0.6667, 0.3333, 0.418], ["N", 0.8333, 0.6667, 0.418], ["N", 0.8333, 0.1667, 0.418], ["Ga", 0.0, 0.5, 0.3763], ["Ga", 0.1667, 0.8333, 0.3763], ["Ga", 0.0, 0.0, 0.3763], ["Ga", 0.1667, 0.3333, 0.3763], ["Ga", 0.3333, 0.6667, 0.3763], ["Ga", 0.3333, 0.1667, 0.3763], ["Ga", 0.5, 0.5, 0.3763], ["Ga", 0.6667, 0.8333, 0.3763], ["Ga", 0.5, 0.0, 0.3763], ["Ga", 0.6667, 0.3333, 0.3763], ["Ga", 0.8333, 0.6667, 0.3763], ["Ga", 0.8333, 0.1667, 0.3763], ["N", 0.1667, 0.6667, 0.3627], ["N", 0.3333, 1.0, 0.3627], ["N", 0.1667, 0.1667, 0.3627], ["N", 0.3333, 0.5, 0.3627], ["N", 0.5, 0.8333, 0.3627], ["N", 0.5, 0.3333, 0.3627], ["N", 0.6667, 0.6667, 0.3627], ["N", 0.8333, 1.0, 0.3627], ["N", 0.6667, 0.1667, 0.3627], ["N", 0.8333, 0.5, 0.3627], ["N", 0.0, 0.8333, 0.3627], ["N", 1.0, 0.3333, 0.3627], ["H", 0.3333, 1.0, 0.341], ["H", 0.1667, 0.1667, 0.341], ["H", 0.3333, 0.5, 0.341], ["H", 0.5, 0.8333, 0.341], ["H", 0.6667, 0.6667, 0.341], ["H", 0.6667, 0.1667, 0.341], ["H", 0.8333, 0.5, 0.341], ["H", 0.0, 0.8333, 0.341], ["H", 1.0, 0.3333, 0.341], ["Ga", 0.9975, 0.5025, 0.9994], ["Ga", 0.1679, 0.8318, 0.0012], ["Ga", 0.0, 0.9988, 0.0075], ["Ga", 0.1635, 0.3313, 0.9993], ["Ga", 0.3315, 0.6621, 0.0017], ["Ga", 0.3359, 0.1633, 0.9989], ["Ga", 0.4939, 0.4931, 0.9994], ["Ga", 0.6588, 0.8256, 0.9993], ["Ga", 0.5009, 0.9999, 0.0006], ["Ga", 0.6625, 0.3299, 0.9987], ["Ga", 0.8291, 0.6651, 0.9997], ["Ga", 0.8339, 0.1721, 0.9986], ["N", 0.1653, 0.6648, 0.0144], ["N", 0.3328, 0.9986, 0.0141], ["N", 0.1689, 0.1656, 0.0137], ["N", 0.3291, 0.4948, 0.0142], ["N", 0.4987, 0.8324, 0.0143], ["N", 0.4981, 0.3299, 0.0136], ["N", 0.6619, 0.6612, 0.0136], ["N", 0.8305, 0.999, 0.0121], ["N", 0.6669, 0.1659, 0.0136], ["N", 0.8278, 0.4984, 0.0134], ["N", 0.9998, 0.8311, 0.0143], ["N", 0.0005, 0.336, 0.0134], ["Ga", 0.1663, 0.6657, 0.0555], ["Ga", 0.3336, 0.0004, 0.0553], ["Ga", 0.1696, 0.169, 0.0558], ["Ga", 0.333, 0.4993, 0.0553], ["Ga", 0.4997, 0.8335, 0.0554], ["Ga", 0.5005, 0.3334, 0.0548], ["Ga", 0.6656, 0.6652, 0.0549], ["Ga", 0.8306, 0.0001, 0.0553], ["Ga", 0.6667, 0.1671, 0.0549], ["Ga", 0.832, 0.4992, 0.0547], ["Ga", 1.0, 0.831, 0.0562], ["Ga", 0.0005, 0.3344, 0.0548], ["N", 0.0, 0.5, 0.0689], ["N", 0.1667, 0.8333, 0.0689], ["N", 0.0, 0.0, 0.0689], ["N", 0.1667, 0.3333, 0.0689], ["N", 0.3333, 0.6667, 0.0689], ["N", 0.3333, 0.1667, 0.0689], ["N", 0.5, 0.5, 0.0689], ["N", 0.6667, 0.8333, 0.0689], ["N", 0.5, 0.0, 0.0689], ["N", 0.6667, 0.3333, 0.0689], ["N", 0.8333, 0.6667, 0.0689], ["N", 0.8333, 0.1667, 0.0689], ["Ga", 0.0, 0.5, 0.1106], ["Ga", 0.1667, 0.8333, 0.1106], ["Ga", 0.0, 0.0, 0.1106], ["Ga", 0.1667, 0.3333, 0.1106], ["Ga", 0.3333, 0.6667, 0.1106], ["Ga", 0.3333, 0.1667, 0.1106], ["Ga", 0.5, 0.5, 0.1106], ["Ga", 0.6667, 0.8333, 0.1106], ["Ga", 0.5, 0.0, 0.1106], ["Ga", 0.6667, 0.3333, 0.1106], ["Ga", 0.8333, 0.6667, 0.1106], ["Ga", 0.8333, 0.1667, 0.1106], ["N", 0.1667, 0.6667, 0.1243], ["N", 0.3333, 1.0, 0.1243], ["N", 0.1667, 0.1667, 0.1243], ["N", 0.3333, 0.5, 0.1243], ["N", 0.5, 0.8333, 0.1243], ["N", 0.5, 0.3333, 0.1243], ["N", 0.6667, 0.6667, 0.1243], ["N", 0.8333, 1.0, 0.1243], ["N", 0.6667, 0.1667, 0.1243], ["N", 0.8333, 0.5, 0.1243], ["N", 0.0, 0.8333, 0.1243], ["N", 1.0, 0.3333, 0.1243], ["Ga", 0.1667, 0.6667, 0.1659], ["Ga", 0.3333, 1.0, 0.1659], ["Ga", 0.1667, 0.1667, 0.1659], ["Ga", 0.3333, 0.5, 0.1659], ["Ga", 0.5, 0.8333, 0.1659], ["Ga", 0.5, 0.3333, 0.1659], ["Ga", 0.6667, 0.6667, 0.1659], ["Ga", 0.8333, 1.0, 0.1659], ["Ga", 0.6667, 0.1667, 0.1659], ["Ga", 0.8333, 0.5, 0.1659], ["Ga", 0.0, 0.8333, 0.1659], ["Ga", 1.0, 0.3333, 0.1659], ["N", 0.0, 0.5, 0.1796], ["N", 0.1667, 0.8333, 0.1796], ["N", 0.0, 0.0, 0.1796], ["N", 0.1667, 0.3333, 0.1796], ["N", 0.3333, 0.6667, 0.1796], ["N", 0.3333, 0.1667, 0.1796], ["N", 0.5, 0.5, 0.1796], ["N", 0.6667, 0.8333, 0.1796], ["N", 0.5, 0.0, 0.1796], ["N", 0.6667, 0.3333, 0.1796], ["N", 0.8333, 0.6667, 0.1796], ["N", 0.8333, 0.1667, 0.1796], ["Ga", 0.0, 0.5, 0.2213], ["Ga", 0.1667, 0.8333, 0.2213], ["Ga", 0.0, 0.0, 0.2213], ["Ga", 0.1667, 0.3333, 0.2213], ["Ga", 0.3333, 0.6667, 0.2213], ["Ga", 0.3333, 0.1667, 0.2213], ["Ga", 0.5, 0.5, 0.2213], ["Ga", 0.6667, 0.8333, 0.2213], ["Ga", 0.5, 0.0, 0.2213], ["Ga", 0.6667, 0.3333, 0.2213], ["Ga", 0.8333, 0.6667, 0.2213], ["Ga", 0.8333, 0.1667, 0.2213], ["N", 0.1667, 0.6667, 0.2349], ["N", 0.3333, 1.0, 0.2349], ["N", 0.1667, 0.1667, 0.2349], ["N", 0.3333, 0.5, 0.2349], ["N", 0.5, 0.8333, 0.2349], ["N", 0.5, 0.3333, 0.2349], ["N", 0.6667, 0.6667, 0.2349], ["N", 0.8333, 1.0, 0.2349], ["N", 0.6667, 0.1667, 0.2349], ["N", 0.8333, 0.5, 0.2349], ["N", 0.0, 0.8333, 0.2349], ["N", 1.0, 0.3333, 0.2349], ["H", 0.3333, 1.0, 0.2566], ["H", 0.1667, 0.1667, 0.2566], ["H", 0.3333, 0.5, 0.2566], ["H", 0.5, 0.8333, 0.2566], ["H", 0.6667, 0.6667, 0.2566], ["H", 0.6667, 0.1667, 0.2566], ["H", 0.8333, 0.5, 0.2566], ["H", 0.0, 0.8333, 0.2566], ["H", 1.0, 0.3333, 0.2566], ["O", 0.9264, 0.4305, 0.8016], ["O", 0.6614, 0.0465, 0.6782], ["O", 0.1327, 0.158, 0.9115], ["O", 0.8556, 0.0067, 0.9149], ["O", 0.1878, 0.75, 0.797], ["Sc", 0.7681, 0.9663, 0.7041], ["O", 0.6894, 0.1917, 0.8371], ["Hf", 0.3145, 0.8131, 0.8788], ["O", 0.9376, 0.1607, 0.6926], ["O", 0.1721, 0.8184, 0.9619], ["O", 0.219, 0.2809, 0.6885], ["O", 0.4329, 0.7877, 0.8509], ["Hf", 0.3085, 0.2968, 0.9351], ["Hf", 0.5031, 0.1564, 0.9305], ["O", 0.3585, 0.9786, 0.855], ["O", 0.9891, 0.4137, 0.6844], ["O", 0.2069, 0.458, 0.8039], ["Hf", 0.5299, 0.9966, 0.8323], ["O", 0.8657, 0.402, 0.8612], ["O", 0.7822, 0.1214, 0.775], ["O", 0.3485, 0.164, 0.9597], ["O", 0.0918, 0.1898, 0.7981], ["Hf", 0.6626, 0.6789, 0.6629], ["O", 0.7607, 0.324, 0.6324], ["O", 0.4021, 0.2977, 0.7393], ["O", 0.0847, 0.9546, 0.7405], ["O", 0.5921, 0.9311, 0.7304], ["O", 0.8027, 0.8514, 0.8618], ["O", 0.8841, 0.53, 0.9115], ["O", 0.4367, 0.7651, 0.9082], ["Hf", 0.2297, 0.1261, 0.7193], ["Hf", 0.7912, 0.1932, 0.8741], ["Hf", 0.113, 0.5619, 0.8172], ["O", 0.5356, 0.4931, 0.6872], ["Hf", 0.2487, 0.3512, 0.7739], ["O", 0.1911, 0.3453, 0.6361], ["O", 0.7224, 0.3445, 0.6899], ["Hf", 0.4579, 0.2085, 0.7764], ["O", 0.3623, 0.4613, 0.9092], ["O", 0.5997, 0.2013, 0.7429], ["Sc", 0.0273, 0.5144, 0.8853], ["O", 0.6526, 0.9901, 0.8669], ["Hf", 0.8088, 0.2498, 0.6669], ["O", 0.6779, 0.2034, 0.9084], ["Hf", 0.1601, 0.8293, 0.7584], ["O", 0.9566, 0.6642, 0.6835], ["Hf", 0.4487, 0.409, 0.873], ["O", 0.5413, 0.9111, 0.7979], ["O", 0.1636, 0.8575, 0.6376], ["Sc", 0.988, 0.0175, 0.7692], ["Hf", 0.2011, 0.9023, 0.8253], ["O", 0.4231, 0.1511, 0.6958], ["Hf", 0.9915, 0.8285, 0.6629], ["O", 0.3855, 0.3201, 0.7936], ["Hf", 0.9092, 0.5174, 0.7118], ["O", 0.4463, 0.2757, 0.9084], ["O", 0.1245, 0.4624, 0.8536], ["Hf", 0.0974, 0.3596, 0.7134], ["O", 0.5295, 0.6956, 0.7562], ["O", 0.2707, 0.2824, 0.8544], ["O", 0.8542, 0.2053, 0.9605], ["O", 0.6502, 0.3055, 0.9597], ["Hf", 0.4968, 0.8536, 0.6586], ["O", 0.5181, 0.5957, 0.8566], ["O", 0.0655, 0.9377, 0.85], ["O", 0.6492, 0.8271, 0.6368], ["Hf", 0.8814, 0.813, 0.826], ["Hf", 0.3293, 0.0271, 0.6595], ["O", 0.1651, 0.698, 0.9113], ["Hf", 0.1204, 0.2895, 0.8366], ["O", 0.3406, 0.6656, 0.9626], ["O", 0.2493, 0.4901, 0.7445], ["O", 0.64, 0.6969, 0.9095], ["O", 0.0346, 0.6598, 0.7405], ["O", 0.1538, 0.0016, 0.6829], ["Hf", 0.5762, 0.3635, 0.7118], ["O", 0.5076, 0.5314, 0.6355], ["O", 0.1415, 0.7116, 0.8516], ["Sc", 0.7917, 0.8192, 0.9342], ["O", 0.9584, 0.1556, 0.8616], ["Hf", 0.9972, 0.6953, 0.9351], ["O", 0.9754, 0.5237, 0.9616], ["O", 0.3539, 0.6669, 0.6392], ["O", 0.0587, 0.8924, 0.795], ["O", 0.6417, 0.7962, 0.9612], ["Sc", 0.8279, 0.3578, 0.937], ["Hf", 0.4681, 0.0087, 0.7219], ["Sc", 0.987, 0.1979, 0.9321], ["O", 0.1501, 0.2898, 0.9611], ["O", 0.9456, 0.3718, 0.7378], ["O", 0.3496, 0.1797, 0.6358], ["O", 0.8291, 0.8397, 0.6827], ["Hf", 0.4001, 0.682, 0.7274], ["O", 0.6504, 0.3212, 0.7923], ["Hf", 0.9925, 0.9988, 0.8851], ["O", 0.3253, 0.8085, 0.7398], ["Sc", 0.4725, 0.6284, 0.9359], ["O", 0.3739, 0.9695, 0.911], ["O", 0.4671, 0.9899, 0.6338], ["Sc", 0.0512, 0.1627, 0.6576], ["Hf", 0.6642, 0.8949, 0.7698], ["O", 0.8968, 0.1784, 0.6361], ["O", 0.8193, 0.6893, 0.6365], ["O", 0.3298, 0.0373, 0.7466], ["Hf", 0.5945, 0.7779, 0.8744], ["O", 0.454, 0.4675, 0.9613], ["O", 0.8082, 0.8828, 0.796], ["Hf", 0.7958, 0.2939, 0.768], ["O", 0.5855, 0.3758, 0.854], ["O", 0.4835, 0.9947, 0.9615], ["Hf", 0.7418, 0.4106, 0.8306], ["O", 0.9736, 0.8424, 0.9122], ["O", 0.8567, 0.7114, 0.9616], ["Hf", 0.3375, 0.8217, 0.9413], ["O", 0.7407, 0.4871, 0.7343], ["O", 0.5419, 0.7428, 0.6887], ["O", 0.8322, 0.9516, 0.7417], ["O", 0.3756, 0.8936, 0.6853], ["O", 0.1216, 0.2102, 0.742], ["O", 0.006, 0.9937, 0.6354], ["O", 0.958, 0.3269, 0.9071], ["Hf", 0.3422, 0.4633, 0.6645], ["O", 0.8335, 0.6206, 0.8257], ["O", 0.3786, 0.0456, 0.804], ["O", 0.2705, 0.5397, 0.6937]]}, "definitions": "The barrier for holes is the channel's valence edge less the insulator's, and that for electrons is the insulator's conduction edge less the channel's. By our own rule, the glass's valence edge passes over one filled level for every 20 anions, which in oxides usually puts it 0.2 to 0.7 eV under the highest, and with nitrogen can put it further. Its conduction edge passes over up to as many empty levels that are spread over fewer than ten atoms.", "run_times": ["r²SCAN and HSE06 on the channel's crystal (4 atoms): 11 s on 16 vCPUs (Intel Xeon).", "melt, quench and vibrations of the glass with PET-MAD, 6 runs (87 atoms): 2,039 to 2,196 s each on 4 vCPUs (AMD EPYC).", "r²SCAN relaxation of the glass in the DFT code, 6 runs (87 atoms): 123 to 295 s each on 16 vCPUs (AMD EPYC, Intel Xeon).", "levels of the glass in the DFT code, once with HSE06 and twice with dielectric-dependent PBE0, 6 runs (87 atoms): 292 to 955 s each on 16 vCPUs (AMD EPYC, Intel Xeon).", "melt and quench of the insulator on the channel with PET-MAD, 10 runs (293 atoms): 838 to 5,181 s each on 16 vCPUs (AMD EPYC, Intel Xeon).", "r²SCAN relaxation of the stack in the DFT code, 10 runs (383 atoms): 419 to 1,387 s each on 16 vCPUs (AMD EPYC, Intel Xeon)."]}